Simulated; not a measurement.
{"material": "amorphous Zn₅₆Ge₂₄In₂₀ oxide", "nominal_atomic_percent": {"Ge": 10.26, "In": 8.55, "O": 57.26, "Zn": 23.93}, "how_its_cells_were_made": "The learned potential PET-MAD-S 1.6 cooled 6 melts of about 98 atoms (starting temperature 3300 to 3700 K) at 72 to 81 K/ps, with its pressure corrected to DFT's, to 45% of their starting temperature, and then to 300 K in a few ps. VASP, in r²SCAN+rVV10 without spin, then relaxed each glass's atoms and volume at 0 K. Springs kept the hot anions from pairing. So fast a quench leaves more disorder than a real glass has, and the composition may really crystallise or unmix.", "cells": 6, "density": {"method": "The volume that VASP's r²SCAN+rVV10 gave after the learned potential's quench.", "known_error": "It was 4% from the measured density (root mean square) in 45 oxide glasses and dense films.", "g_per_cm3": 5.52}, "thermal_conductivity": {"method": "Calculated by the harmonic theory of Allen and Feldman, in r²SCAN+rVV10 without spin, by our plane-wave PAW DFT code. That relaxed each cell's atoms again at its volume, to 0.003 eV/Å, and found its force constants by perturbation theory, at 500 eV and Γ. They were interpolated to 4×4×4 wavevectors, with the long-ranged forces of the Born charges. A mode's diffusivity sums its couplings to the others by the heat flux, and we gave that sum's delta function a Gaussian's standard deviation of 0.94 to 1 meV, which is four spacings of the lower half of the modes. The modes have Bose–Einstein statistics, and the structure is frozen at every temperature. Anharmonicity, the long free paths of sound waves, any electrons' heat and a film's interfaces are left out.", "known_error": "It usually reads low, and it failed its check on films. For about 55 bulk oxide glasses at room temperature, it gave a median 0.8 of the measured value, and 0.65 to 1.1 for eight in ten. About a quarter of those were measured as diffusivities, which we multiplied by our own heat capacities. For 19 oxide and nitride films the median was 0.8 too, but that range was 0.5 to 1.6, and it predicted the changes between one laboratory's films no better than assuming none. In–Zn and In–Ga–Zn oxides read 0.45 to 0.75, and no oxide of Hf or Zr could be checked. Other temperatures are nearly unchecked, and the cold values can be much lower still, as Si₃N₄'s was at 100 K.", "numerical_tests": "In tests on three to fourteen oxide cells each, other k-points, a higher cutoff or HSE06 moved the value at 300 K by under 2%. Twice the atoms moved Al₂O₃'s by 2%, and SiO₂'s by −1 ± 8%. VASP's force constants, with our own sum, agreed within 3% in two cells.", "at_300_k_w_per_m_k": 0.691, "its_standard_error_over_the_cells": 0.01, "by_cell_at_300_k_w_per_m_k": {"1": 0.651, "2": 0.731, "3": 0.691, "4": 0.655, "5": 0.713, "6": 0.702}, "thermal_diffusivity_at_300_k_mm2_per_s": 0.273, "by_temperature_w_per_m_k": {"100 K": 0.418, "150 K": 0.533, "200 K": 0.606, "250 K": 0.656, "300 K": 0.691, "400 K": 0.732, "500 K": 0.755, "600 K": 0.768}}, "minimum_thermal_conductivity": {"method": "Cahill and Pohl's formula, for comparison, with the speeds of sound from Voigt's averages of VASP's r²SCAN+rVV10 elastic constants. For those a learned potential proposed how the ions follow a strain.", "known_error": "For about 75 oxides and nitrides, the value at 300 K was a median 1.0 times the measured one, and 0.7 to 1.6 for eight in ten. Such cells' Young's moduli average about a fifth under the measured ones, so the speeds are probably a tenth low.", "longitudinal_and_transverse_speeds_km_per_s": [4.81, 2.43], "at_300_k_w_per_m_k": 0.89, "at_high_temperature_w_per_m_k": 0.99}, "thermodynamics": {"method": "Our harmonic sums over the same r²SCAN+rVV10 modes of our DFT code, at constant volume.", "known_error": "They weren't checked against measurements. They leave out anharmonicity, expansion, the glass transition and the configurational entropy.", "heat_capacity_j_per_g_k": {"100 K": 0.213, "150 K": 0.303, "200 K": 0.371, "250 K": 0.421, "300 K": 0.458, "400 K": 0.506, "500 K": 0.533, "600 K": 0.55}, "vibrational_entropy_at_300_k_j_per_k_and_mole_of_atoms": 22.0, "zero_point_energy_mev_per_atom": 64.3}, "vibrations": {"method": "Our sums over the same harmonic r²SCAN+rVV10 modes and Allen–Feldman diffusivities of our DFT code, with the cells pooled. A participation ratio is 1 where all atoms share a mode's energy equally.", "known_error": "They weren't checked against measurements. In four cells of various glasses, VASP's wavenumbers agreed within about 5 cm⁻¹ (root mean square). So small a cell describes the lowest band poorly, and overstates a localised mode's participation ratio.", "columns": ["per cent of the modes", "their mean diffusivity in mm²/s", "per cent of the conductivity at 300 K", "their mean participation ratio at Γ", "per cent of the infrared intensity at Γ, by the Born charges of every cell"], "by_wavenumber_per_cm": {"0 to 50": [2.1, 0.724, 7.2, 0.22, 0.3], "50 to 100": [10.0, 0.427, 20.1, 0.31, 1.3], "100 to 150": [12.5, 0.363, 20.8, 0.34, 2.2], "150 to 200": [9.7, 0.317, 13.8, 0.39, 3.8], "200 to 250": [8.6, 0.27, 10.0, 0.4, 4.9], "250 to 300": [7.7, 0.201, 6.4, 0.38, 5.9], "300 to 350": [6.2, 0.166, 4.0, 0.3, 6.8], "350 to 400": [5.5, 0.155, 3.1, 0.24, 9.0], "400 to 450": [5.5, 0.183, 3.4, 0.22, 13.7], "450 to 500": [5.7, 0.202, 3.6, 0.22, 12.2], "500 to 550": [5.6, 0.186, 3.0, 0.2, 8.5], "550 to 600": [4.9, 0.153, 2.0, 0.16, 6.4], "600 to 650": [3.0, 0.084, 0.6, 0.09, 3.6], "650 to 700": [2.9, 0.088, 0.5, 0.08, 5.1], "700 to 750": [3.9, 0.106, 0.8, 0.1, 7.1], "750 to 800": [3.5, 0.108, 0.6, 0.09, 5.6], "800 to 850": [2.3, 0.054, 0.2, 0.05, 3.0], "850 to 900": [0.4, 0.02, 0.0, 0.02, 0.6]}}, "dielectric_response": {"method": "Perturbation theory in r²SCAN+rVV10 by our DFT code, on a shifted 2×2×2 mesh, with the ions' part from the harmonic modes at Γ. One soft mode can dominate that part in a cell, so these are medians over every cell.", "known_error": "These weren't themselves checked against measurements. In 356 oxide cells both constants were a median 2% above those of a method in VASP, whose static constant erred by about 25% against measured oxides. That one was 1.6 to 1.8 times too high for five of nine films with much La or Zr, and only 0.4 to 0.6 of the four highest measured constants, those of Nb₂O₅, SrTa₂O₆, LaLuO₃ and a bismuth borate.", "electronic_dielectric_constant": 3.91, "static_dielectric_constant": 13.4, "mean_born_charges_e": {"Ge": 3.37, "In": 3.2, "O": -1.97, "Zn": 2.13}}, "run_times": ["r²SCAN+rVV10 relaxation, perturbation theory with a field and Allen–Feldman sums in our DFT code, 6 runs (96 to 103 atoms): 482 to 654 s each on 16 vCPUs (AMD EPYC)."]}